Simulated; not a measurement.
{"formula": "Ba3HfF10", "space_group": "Cmcm", "property": "point defect", "of": {"defect": "Al on Hf's site"}, "method": {"name": "DD-RSH-CAM supercell at one k-point, with the atoms held where r²SCAN left them after a search in PBEsol, and corrected for its size", "program": "VASP 6.6.1, with our DFT code for the band gap and the permittivities, and pydefect 0.10.1 for the correction", "known_error": "Four deep acceptors' levels were 0.4 to 1.2 eV deeper than measured."}, "notes": ["Charges from +1 to −1 were calculated, in a supercell of 56 atoms whose images lie 10.6 Å apart. There, at one mean-value k-point, away from Γ, VASP relaxed twelve defect structures with PBEsol, and then, with r²SCAN, the best at each charge that the defect held. A relaxation stops, often at its first step in the second functional, once it is predicted to gain under 4 meV more in the first or 8 meV in the second, and that gain is counted. One that runs out of steps may have up to 50 meV left. The size correction (after Kumagai and Oba) uses a static permittivity of 8.1 to 13.9 by axis.", "VASP then ran DD-RSH-CAM on three of the defect's structures and on the perfect cell, with the atoms held. Those are the states that were stable in r²SCAN or might become so, and the hybrid hasn't tested any other charge. The valence-band top is the perfect cell's highest level, moved by r²SCAN's step from its k-point to the true top, and the gap of 12.6 eV is DD-RSH-CAM's by our DFT code. These values leave out spin–orbit coupling, which hardly changes the ground state's gap. DD-RSH-CAM's share of exact exchange falls from 100% at short range to 41% at long range, which is the inverse of the crystal's electronic permittivity, and is half way between at 0.3 Å. Where a band edge is made of d levels whose shell isn't full, DD-RSH-CAM's gap can be far too wide: by 1 to 3 eV in the monoxides from MnO to NiO (Liu et al., 2020, J. Phys.: Condens. Matter 32, 015502). In our tests it is 0.7 eV too wide in TiO₂, whose shell is empty, and in LiCoO₂, whose cobalt has no moment, it is 6.5 eV where HSE06 gives 4.2.", "Only the nearest neighbours are listed, so longer bonds may be left out.", "The remaining notes are on the crystal's structure and ground state.", "The gap of a halide in r²SCAN is typically 25 to 35% too narrow, by our tests."], "caution": "Some of these results are doubtful; see the notes after them.", "structure": {"cell": {"a": 10.964, "b": 13.302, "c": 6.084}, "sites": [["Ba", "4c", 0, 0.1117, 0.25], ["Ba", "8g", 0.2133, 0.3884, 0.25], ["Hf", "4c", 0, 0.68, 0.25], ["F", "8e", 0.1387, 0, 0], ["F", "8f", 0, 0.3976, 0.0394], ["F", "8g", 0.1621, 0.5961, 0.25], ["F", "16h", 0.1165, 0.2315, 0.5412]], "relaxed_in": "r²SCAN", "starting_structure": "a guess, made by putting other elements into another crystal's structure, and relaxing or resizing it with learned potentials"}, "values": {"host_band_gap_eV": 12.56, "stable_charges": [0, -1], "further_charges_may_be_stable": true, "transition_levels": [{"charges": "0/-1", "above_valence_band_eV": 4.81, "below_conduction_band_eV": 7.75}]}, "ground_state": {"method": "r²SCAN", "program": "our DFT code", "energy_above_hull_meV_per_atom": 4, "magnetic_order": "none"}, "notes_on_the_results": {"notes": ["As the Fermi level rises through the gap, the defect's charge goes from 0 to −1. (0/−1) lies 4.81 eV above the valence-band top and 7.75 eV below the conduction-band bottom. No positive state was found to be stable in the gap (but no starting structure put a second hole into the first one's distortion).", "Counting from the valence-band top, the study from r²SCAN's energies, in HSE06's gap of 9.0 eV, has (0/−1) at 3.43 eV. That puts (0/−1) 5.52 eV below HSE06's conduction-band bottom. That study's energy at a charge of 0 isn't plain r²SCAN's, whose self-interaction tends to spread a carrier. The trapped hole's energy is taken from its orbital, as calculated in the same structure without that carrier.", "At a charge of −1, it has 6 F at 1.78 to 1.88 Å, where Hf had 8 F at 2.04 to 2.15 Å (of which 2 F are now 3.35 to 3.52 Å away), and lies 0.6 Å off the site, and one F atom has moved 1.0 Å away from the defect's site. At a charge of 0, with one unpaired electron and 79% of the atoms' spin on one F, it has 6 F at 1.80 to 1.85 Å, where Hf had 8 F at 2.04 to 2.15 Å (of which 2 F are now 3.05 to 3.47 Å away), and lies 0.5 Å off the site, and 2 F atoms have moved 1.0 to 1.1 Å off their sites.", "With self-interaction taken out, the study in r²SCAN traps a hole 3.43 eV from the valence-band top, at a charge of 0. Methods can differ by half an eV or more on such a carrier, even on one structure.", "At a charge of +1 at least one starting structure didn't settle, or rearranged the whole cell, and is left out."]}, "run_times": {"this_property": ["Our DFT code, r²SCAN DFPT permittivity and Born charges with their ground state (28 atoms, 24 k-points, further k-points of its own for the field's response): 18 s on 16 vCPUs (AMD EPYC).", "Our DFT code, RPA@r²SCAN dielectric matrix at one q-point with its ground state (28 atoms, 2 k-points, 1,851 empty bands, 150 eV screening cutoff): 1.9 min on 16 vCPUs (Intel Xeon).", "Our DFT code, DD-RSH-CAM single point (28 atoms, 3×3×3 k-mesh): 2.6 min on 16 vCPUs (AMD EPYC).", "Our DFT code, DD-RSH-CAM's screened stand-in single point with band energies (28 atoms, 3×3×3 k-mesh, bands at 1 k-point): 3.9 min on 16 vCPUs (Intel Xeon).", "Our DFT code, r²SCAN single point (28 atoms, 24 k-points): 13 s on 4 vCPUs (AMD EPYC).", "Our DFT code, HSE06 single point with band energies (28 atoms, 3×3×3 k-mesh, bands at 1 k-point): 2.8 min on 16 vCPUs (AMD EPYC).", "Our DFT code, r²SCAN single point with band energies (28 atoms, 54 k-points, bands at 4 k-points): 26 s on 4 vCPUs (AMD EPYC).", "Our DFT code, r²SCAN DFPT Γ-point phonons, permittivity and Born charges with their ground state (28 atoms, 24 k-points, further k-points of its own for the field's response): 64 s on 16 vCPUs (AMD EPYC).", "pydefect, finite-size charge corrections, 24 runs: 2 to 3 s each on 4 vCPUs (AMD EPYC), summing to 58 s.", "Its runs, timed or not, include those on the perfect crystal, and the semilocal search for the defect's structures."]}}